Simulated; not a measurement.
{"formula": "HgAs2O6", "space_group": "P-31m", "property": "Bader charges", "method": {"name": "r²SCAN, with Bader's analysis of the density", "program": "our DFT code", "known_error": "In our tests on over 100 crystals, our DFT code's and VASP's mean charges of an element differed by 0.01 e in the median, and by about 0.3 e at most, in perchlorates, where our DFT code's match a calculation with all the electrons."}, "notes": ["A Bader charge is not an oxidation state: in a salt it's usually smaller, and in an alloy it also counts how the atoms share the space.", "Our own script averages the atoms' charges, and gives any maximum of the density on a bond between two like atoms of a non-metal or metalloid to those atoms.", "The values leave out spin–orbit coupling.", "The remaining notes are on the crystal's structure and ground state.", "The gap in r²SCAN is typically 20 to 30% too narrow, by our tests."], "values": {"mean_charges_e": {"Hg": 1.28, "As": 2.87, "O": -1.17}, "mean_basin_volumes_Å3": {"Hg": 17.8, "As": 5.9, "O": 12.3}}, "structure": {"cell": {"a": 4.87, "c": 5.039}, "sites": [["Hg", "1a", 0, 0, 0], ["As", "2d", "1/3", "2/3", 0.5], ["O", "6k", 0.379, 0, 0.2968]], "relaxed_in": "r²SCAN", "starting_structure": "a measured one from the Crystallography Open Database"}, "ground_state": {"method": "r²SCAN", "program": "our DFT code", "energy_above_hull_meV_per_atom": 0, "magnetic_order": "none"}, "run_times": {"this_property": ["Our DFT code, r²SCAN single point with Bader charges (9 atoms, 8×8×8 k-mesh): 11 s on 4 vCPUs (AMD EPYC)."]}}